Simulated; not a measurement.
{"formula": "Sr6Co(CN2)2N3", "space_group": "P2_12_12", "property": "a calculation that gave no result", "of": {"calculation": "the dielectric response"}, "method": {"name": "the dielectric response, for the crystal as relaxed in r²SCAN", "program": "dft"}, "notes": ["Perturbation theory here doesn't take r²SCAN with spin. So this calculation moves atoms for the vibrations and the Born charges, and takes the electronic permittivity from HSE06, or failing that from PBEsol. It also repeats the whole in PBEsol, for comparison.", "The remaining notes are on the crystal's structure and ground state.", "r²SCAN can choose the wrong magnetic order, or give one to a crystal that really has none."], "caution": "The crystal's structure or ground state is in some doubt; see the notes after the results.", "structure": {"cell": {"a": 9.853, "b": 14.619, "c": 3.856}, "sites": [["Sr", "4c", 0.0723, 0.3897, 0.4384], ["Sr", "4c", 0.0936, 0.8377, 0.9936], ["Sr", "4c", 0.2453, 0.559, 0.9385], ["Co", "2a", 0, 0, 0.5223], ["C", "4c", 0.2294, 0.2213, 0.6864], ["N", "2b", 0, 0.5, 0.9333], ["N", "4c", 0.136, 0.2498, 0.8688], ["N", "4c", 0.1659, 0.947, 0.5259], ["N", "4c", 0.1687, 0.694, 0.4675]], "relaxed_in": "r²SCAN", "starting_structure": "a calculated one from the Materials Project"}, "ground_state": {"method": "r²SCAN", "program": "dft", "energy_above_hull_meV_per_atom": 0, "magnetic_order": "antiferromagnetic"}, "notes_on_the_results": {"notes": ["It was stopped before it finished.", "The remaining notes are on the crystal's structure and ground state.", "Without a U, the gap in r²SCAN of a compound with moments on an open d shell can be several times too narrow."]}, "run_times": {"this_calculation": ["r²SCAN finite-difference Γ-point phonons with their ground state, unfinished (64 atoms, 24 k-points, spin-polarised): 5.2 h on 16 vCPUs (AMD EPYC)."]}}